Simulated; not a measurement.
{"material": "amorphous C₅₆H₄₄ at 1.587 g/cm³", "family": "covalent amorphous films", "design": {"base": "C", "second": "H", "second_percent": 44, "third": null, "third_percent": 0, "fourth": null, "fourth_percent": 0, "packing": 66}, "nominal_atomic_percent": {"C": 56.0, "H": 44.0}, "method": "One cell of this glass, which learned potentials quenched from the melt and DFT then relaxed. One cell's values scatter about the glass's. Springs hindered gas molecules from forming while it was hot, and where there is Si they also hinder any O from bonding to C or H. The density is an input. So fast a quench leaves far more dangling bonds than a real film has, and the composition may really crystallise or unmix. VASP then calculated the cells in r²SCAN+rVV10 at one k-point, without spin. A cell counts as relaxed if no force is over 0.15 eV/Å. A learned potential proposes how the ions follow a strain or a field, and directions in which it slides are pinned. That can leave one cell's modulus a fifth too high. The moduli are Voigt's averages, an upper bound. Neighbours are counted within 0.4 Å of the sum of their covalent radii but not across four-membered rings, and their means are over the atoms other than hydrogen. The mean bond length averages each kind of bond's median, and leaves out bonds to hydrogen. The formation energy is from the elements' crystals and molecules, whose runs had their own cutoff and k-meshes, with no correction. The electrons' responses are plain r²SCAN's. The spectrum is of independent electrons on a finer mesh, with the empty bands raised by HSE06's shift. The index is at 633 nm, from ε∞ in a finite field, with that spectrum's dispersion. A defect's absorption can pull a cell's index below √ε∞.", "check_against_measurements": {"summary": "Against measurements on deposited films, at their measured densities, this method's mean error, and its root-mean-square error in a change, were: Young's modulus 15% high and 31% (9 cases, and 4 with no value); index 31% high and 76% (10 cases, and 7 with no value); dielectric constant κ 4% low and 23% (13 cases, and 1 with no value). Over amorphous materials of all sorts, they were 1% high and 2% for 50 bond lengths, and 1% high and 13% for 53 coordination numbers. The index did no better than predicting no change. No formation energy or thermal conductivity was compared.", "properties": {"Young's modulus": {"bar": "missed, with an error in a change of 31%, against a bar of 22% and 143% for predicting no change", "least_change_taken_as_resolved": "37%"}, "dielectric constant κ": {"bar": "missed, with an error in a change of 23%, against a bar of 15% and 40% for predicting no change", "least_change_taken_as_resolved": "27%"}, "mean bond length": {"bar": "missed, with an error in a change of 2.7% among films, against a bar of 2% and 22% for predicting no change", "least_change_taken_as_resolved": "4%"}, "mean coordination number": {"bar": "missed, with an error in a change of 13% (15% among films), against a bar of 10% and 69% for predicting no change", "least_change_taken_as_resolved": "17%"}}, "failed": {"refractive index": "an error in a change of 76%, against a bar of 3.5% and 18% for predicting no change"}}, "atoms_in_the_cell": {"C": 82, "H": 64}, "density_g_per_cm3": 1.587, "youngs_modulus_gpa": 74.961, "mean_coordination": 3.341, "mean_bond_length_angstrom": 1.473, "formation_energy_ev_per_atom": 0.118, "pressure_gpa": 1.593, "bulk_modulus_gpa": 63.09, "shear_modulus_gpa": 28.787, "hse06_gap_between_levels_at_gamma_ev": 1.605, "failures": ["It gave no response to a field. Its ε∞ was very uneven or far too large, as a level in the gap can make it, and is left out."], "structure_from_the_learned_potential": {"cubic_cell_side_angstrom": 10.317, "positions_angstrom": {"C": [[4.956, 3.073, 10.169], [5.823, 4.969, 1.315], [8.575, 0.27, 6.729], [7.175, 0.197, 6.879], [8.882, 4.6, 9.748], [9.283, 8.213, 7.463], [5.484, 6.218, 7.144], [9.985, 9.884, 3.421], [2.154, 1.045, 5.368], [0.96, 0.766, 6.081], [10.266, 3.156, 0.834], [8.573, 5.919, 9.308], [8.055, 7.619, 7.642], [2.588, 2.561, 9.971], [7.972, 3.181, 3.181], [4.018, 2.882, 7.913], [2.834, 7.138, 3.684], [1.183, 3.227, 1.608], [4.148, 1.423, 4.154], [9.697, 1.994, 0.413], [0.067, 1.831, 6.155], [9.023, 1.539, 6.359], [0.725, 7.039, 6.171], [3.44, 3.567, 5.577], [1.78, 8.982, 7.007], [0.594, 9.841, 6.604], [2.179, 6.011, 1.714], [6.374, 1.213, 6.416], [6.006, 3.157, 4.88], [1.708, 7.058, 2.684], [4.756, 3.972, 0.982], [0.046, 0.696, 0.789], [8.261, 7.609, 3.804], [2.669, 8.268, 4.697], [6.591, 2.67, 3.5], [2.104, 7.774, 6.075], [5.32, 0.594, 3.755], [9.208, 3.77, 5.832], [4.486, 2.914, 4.694], [1.205, 4.34, 5.994], [0.718, 9.274, 9.406], [0.164, 3.232, 5.916], [6.257, 9.493, 1.163], [4.612, 8.226, 8.331], [3.286, 0.469, 4.952], [8.227, 2.681, 6.038], [6.7, 5.48, 7.698], [6.065, 2.383, 9.797], [7.803, 6.343, 8.257], [9.56, 9.536, 6.921], [1.221, 0.286, 10.095], [4.742, 6.914, 8.23], [6.694, 8.769, 2.328], [3.795, 8.984, 1.258], [6.486, 1.179, 3.451], [3.787, 2.838, 9.32], [8.007, 8.56, 2.676], [8.475, 2.246, 9.997], [9.341, 9.954, 1.06], [0.347, 5.593, 5.89], [9.127, 9.421, 2.274], [3.202, 3.461, 6.996], [1.97, 4.248, 7.323], [1.673, 1.524, 9.265], [3.828, 9.354, 4.919], [5.009, 9.491, 3.947], [2.992, 5.016, 2.596], [9.691, 4.43, 0.519], [6.852, 2.435, 5.891], [2.116, 4.231, 3.557], [8.611, 3.336, 8.973], [9.354, 5.213, 5.768], [3.51, 4.003, 1.538], [1.323, 8.352, 8.303], [7.248, 2.031, 0.204], [3.639, 6.063, 3.547], [1.085, 3.563, 2.964], [2.339, 4.163, 4.975], [4.997, 9.669, 0.733], [2.429, 3.182, 0.953], [5.7, 8.484, 3.379], [0.232, 7.432, 7.668]], "H": [[8.115, 4.209, 3.509], [2.112, 7.725, 8.72], [6.345, 4.804, 8.477], [1.474, 8.017, 2.22], [9.125, 6.697, 9.83], [5.528, 7.472, 3.709], [4.827, 5.472, 6.687], [9.271, 7.21, 3.753], [4.064, 8.068, 1.771], [1.416, 5.53, 1.124], [0.72, 9.966, 3.154], [2.644, 9.634, 7.123], [7.147, 1.589, 1.183], [5.774, 5.302, 2.351], [2.061, 0.04, 0.419], [8.733, 2.567, 3.656], [4.277, 9.11, 5.89], [4.862, 0.032, 10.217], [6.168, 4.239, 4.93], [2.9, 6.445, 1.017], [6.818, 4.581, 1.114], [8.148, 3.15, 2.114], [5.765, 6.921, 6.355], [10.035, 9.515, 9.067], [9.679, 0.567, 3.74], [0.227, 3.245, 3.534], [7.736, 3.403, 8.348], [8.138, 8.075, 4.787], [5.307, 1.044, 6.411], [4.03, 8.686, 9.106], [8.545, 5.924, 5.73], [9.977, 5.29, 1.105], [3.238, 9.597, 1.975], [9.909, 9.255, 4.298], [7.207, 8.074, 7.16], [0.564, 8.605, 10.258], [0.066, 6.523, 8.229], [2.291, 5.255, 7.622], [0.785, 1.983, 8.827], [3.098, 8.736, 0.459], [2.881, 7.183, 6.564], [5.706, 5.862, 0.69], [5.906, 3.073, 2.751], [4.458, 5.816, 4.209], [8.738, 9.638, 0.222], [7.577, 6.763, 3.753], [2.261, 1.176, 8.416], [4.287, 6.263, 8.977], [6.035, 1.939, 8.809], [1.377, 3.853, 8.142], [6.704, 9.654, 7.31], [0.802, 6.73, 3.208], [2.087, 2.047, 4.987], [5.011, 2.651, 7.564], [0.063, 7.607, 5.515], [7.018, 9.951, 0.559], [1.865, 8.862, 4.264], [9.461, 3.163, 8.31], [3.571, 1.635, 3.236], [7.379, 0.604, 3.257], [5.058, 8.892, 7.608], [7.097, 4.839, 6.909], [0.567, 0.926, 1.716], [4.341, 3.469, 3.769]]}}, "structure_relaxed_by_dft": {"cubic_cell_side_angstrom": 10.317, "positions_angstrom": {"C": [[4.927, 3.151, 10.155], [5.785, 4.991, 1.352], [8.587, 0.266, 6.743], [7.186, 0.185, 6.881], [8.893, 4.589, 9.808], [9.304, 8.198, 7.491], [5.541, 6.215, 7.123], [9.894, 9.824, 3.507], [2.159, 1.062, 5.378], [0.959, 0.785, 6.089], [10.257, 3.104, 0.878], [8.59, 5.911, 9.36], [8.081, 7.612, 7.687], [2.583, 2.538, 9.99], [7.984, 3.21, 3.191], [3.963, 2.784, 7.904], [2.797, 7.159, 3.66], [1.182, 3.172, 1.634], [4.146, 1.443, 4.139], [9.694, 1.955, 0.432], [0.078, 1.852, 6.187], [9.032, 1.548, 6.394], [0.727, 7.06, 6.163], [3.429, 3.58, 5.593], [1.794, 8.995, 6.993], [0.594, 9.845, 6.604], [2.124, 5.998, 1.711], [6.389, 1.195, 6.395], [6.012, 3.171, 4.886], [1.675, 7.086, 2.653], [4.721, 3.979, 1.02], [0.052, 0.655, 0.793], [8.192, 7.595, 3.837], [2.65, 8.299, 4.661], [6.595, 2.706, 3.498], [2.106, 7.798, 6.046], [5.322, 0.615, 3.734], [9.217, 3.788, 5.858], [4.484, 2.929, 4.701], [1.211, 4.375, 6.041], [0.749, 9.255, 9.408], [0.172, 3.264, 5.969], [6.294, 9.547, 1.149], [4.658, 8.257, 8.239], [3.285, 0.481, 4.937], [8.231, 2.685, 6.055], [6.746, 5.457, 7.689], [6.086, 2.554, 9.749], [7.837, 6.321, 8.288], [9.571, 9.532, 6.928], [1.233, 0.262, 10.104], [4.804, 6.94, 8.196], [6.685, 8.774, 2.304], [3.855, 8.921, 1.127], [6.478, 1.212, 3.401], [3.761, 2.833, 9.339], [7.979, 8.531, 2.682], [8.472, 2.234, 9.998], [9.361, 9.897, 1.079], [0.349, 5.617, 5.888], [9.115, 9.384, 2.299], [3.208, 3.476, 7.026], [2.006, 4.323, 7.366], [1.673, 1.499, 9.272], [3.824, 9.366, 4.892], [4.994, 9.505, 3.906], [2.944, 5.015, 2.609], [9.655, 4.393, 0.607], [6.862, 2.431, 5.885], [2.061, 4.243, 3.59], [8.664, 3.327, 8.991], [9.355, 5.233, 5.746], [3.488, 3.979, 1.594], [1.36, 8.351, 8.294], [7.223, 2.115, 0.186], [3.601, 6.078, 3.534], [1.092, 3.5, 3.025], [2.33, 4.18, 5.02], [5.052, 9.664, 0.653], [2.415, 3.132, 1.0], [5.647, 8.489, 3.312], [0.269, 7.427, 7.673]], "H": [[8.136, 4.239, 3.526], [2.171, 7.738, 8.697], [6.366, 4.774, 8.454], [1.482, 8.047, 2.163], [9.141, 6.695, 9.88], [5.414, 7.47, 3.584], [4.875, 5.468, 6.672], [9.17, 7.113, 3.771], [4.133, 7.979, 1.596], [1.337, 5.513, 1.149], [0.481, 0.065, 3.269], [2.656, 9.653, 7.106], [7.051, 1.667, 1.157], [5.738, 5.322, 2.391], [2.078, 0.026, 0.433], [8.747, 2.579, 3.648], [4.266, 9.108, 5.862], [4.914, 0.043, 10.143], [6.175, 4.256, 4.954], [2.84, 6.402, 0.987], [6.786, 4.612, 1.144], [8.151, 3.192, 2.118], [5.829, 6.909, 6.321], [10.057, 9.488, 9.08], [9.274, 0.131, 4.16], [0.314, 3.023, 3.612], [7.803, 3.411, 8.341], [8.131, 8.093, 4.815], [5.321, 1.006, 6.362], [4.1, 8.761, 9.007], [8.537, 5.931, 5.652], [9.877, 5.231, 1.259], [3.299, 9.487, 1.888], [10.194, 8.968, 4.107], [7.221, 8.076, 7.231], [0.598, 8.569, 10.253], [0.121, 6.513, 8.238], [2.352, 5.337, 7.614], [0.789, 1.956, 8.818], [3.155, 8.707, 0.316], [2.898, 7.205, 6.517], [5.657, 5.883, 0.721], [5.918, 3.138, 2.758], [4.421, 5.842, 4.205], [8.782, 9.529, 0.241], [7.442, 6.8, 3.831], [2.276, 1.142, 8.433], [4.377, 6.317, 8.987], [6.108, 2.19, 8.728], [1.414, 3.964, 8.207], [6.71, 9.651, 7.333], [0.744, 6.804, 3.169], [2.092, 2.068, 5.009], [4.87, 2.358, 7.514], [0.051, 7.633, 5.523], [7.074, 10.09, 0.639], [1.851, 8.908, 4.232], [9.543, 3.175, 8.357], [3.578, 1.663, 3.218], [7.37, 0.649, 3.157], [5.077, 8.885, 7.463], [7.151, 4.831, 6.891], [0.573, 0.895, 1.72], [4.344, 3.502, 3.784]]}}, "run_times": ["melt and quenches on learned NEPs in LAMMPS, and an anneal on PET-MAD-S 1.6, 6 runs (145 to 146 atoms): 10,347 to 11,283 s each on 4 vCPUs (AMD EPYC).", "r²SCAN+rVV10 relaxation in VASP, 6 runs (145 to 146 atoms): 604 to 2,866 s each on 16 vCPUs (AMD EPYC).", "r²SCAN response to a field in VASP, with no result, 3 runs: 56 to 76 s each on 16 vCPUs (AMD EPYC, Intel Xeon).", "r²SCAN+rVV10 elastic constants in VASP, 6 runs (145 to 146 atoms): 811 to 1,152 s each on 16 vCPUs (AMD EPYC).", "HSE06 levels in VASP, 4 runs (145 to 146 atoms): 75 to 503 s each on 16 vCPUs (AMD EPYC).", "r²SCAN optical spectrum in VASP, 4 runs (145 to 146 atoms): 365 to 420 s each on 16 vCPUs (AMD EPYC).", "r²SCAN response to a field in VASP (146 atoms): 817 s on 16 vCPUs (AMD EPYC).", "r²SCAN+rVV10 force constants in VASP (146 atoms): 569 s on 16 vCPUs (AMD EPYC)."]}